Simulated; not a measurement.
{"material": "amorphous Y₇₂Al₁₅Hf₁₃ oxide", "nominal_atomic_percent": {"Al": 5.85, "Hf": 5.07, "O": 61.01, "Y": 28.07}, "how_its_cells_were_made": "The learned potential PET-MAD-S 1.6 cooled 6 melts of about 100 atoms (starting temperature 3600 to 4200 K) at 78 to 270 K/ps, with its pressure corrected to DFT's, to 45% of their starting temperature, and then to 300 K in a few ps. VASP, in r²SCAN+rVV10 without spin, then relaxed each glass's atoms and volume at 0 K. Springs kept the hot anions from pairing. So fast a quench leaves more disorder than a real glass has, and the composition may really crystallise or unmix.", "cell": "Number 1 of 6. One cell's values scatter about the glass's.", "atoms_in_the_cell": {"Al": 6, "Hf": 5, "O": 61, "Y": 28}, "structure": {"method": "A learned potential's quench, last relaxed in r²SCAN+rVV10 by our DFT code.", "cubic_cell_side_angstrom": 11.008, "positions_angstrom": {"Al": [[5.25, 4.96, 2.63], [1.53, 9.45, 4.27], [2.79, 2.92, 1.14], [8.81, 6.67, 6.37], [4.17, 9.76, 3.6], [0.31, 0.48, 9.25]], "Hf": [[2.2, 8.31, 9.27], [1.19, 3.7, 8.99], [8.94, 7.94, 9.57], [3.29, 4.1, 5.74], [5.99, 3.14, 0.18]], "O": [[3.52, 4.36, 1.89], [10.99, 8.88, 4.94], [2.47, 6.79, 0.95], [10.67, 3.87, 10.38], [7.75, 10.91, 3.5], [1.35, 2.54, 1.97], [5.38, 7.38, 6.94], [7.77, 3.82, 10.78], [5.15, 4.11, 6.81], [9.85, 7.27, 7.71], [0.3, 8.14, 10.37], [6.11, 1.49, 10.09], [2.77, 9.53, 0.03], [9.77, 0.49, 8.48], [2.42, 3.46, 10.55], [6.25, 0.06, 7.72], [9.85, 9.34, 2.3], [8.17, 7.87, 5.24], [0.18, 6.15, 2.6], [5.12, 4.04, 9.58], [7.73, 5.46, 7.05], [6.89, 5.42, 3.57], [8.85, 3.21, 5.04], [9.21, 3.98, 2.14], [3.73, 1.32, 8.64], [1.55, 3.91, 4.52], [2.68, 6.16, 5.4], [10.59, 4.13, 7.66], [7.82, 7.62, 2.25], [8.36, 1.11, 1.02], [10.26, 1.81, 3.27], [5.42, 9.29, 2.4], [1.03, 10.09, 8.51], [7.93, 2.64, 8.02], [4.2, 1.89, 0.99], [6.22, 3.2, 2.26], [0.99, 1.81, 8.36], [4.66, 4.22, 4.2], [9.26, 6.23, 10.68], [4.63, 6.66, 2.85], [5.79, 9.7, 10.64], [1.02, 10.59, 3.05], [8.78, 9.55, 10.7], [3.59, 0.34, 3.31], [6.38, 1.88, 4.9], [0.31, 0.58, 10.96], [5.69, 5.32, 0.86], [3.3, 2.07, 5.5], [1.58, 5.83, 9.45], [0.46, 0.83, 5.74], [8.95, 0.0, 5.97], [7.11, 7.11, 9.39], [2.57, 10.02, 5.52], [5.21, 9.34, 4.99], [2.31, 4.34, 7.44], [8.19, 9.28, 8.18], [4.13, 7.25, 9.67], [10.08, 5.97, 5.29], [1.69, 7.78, 7.43], [2.8, 8.49, 3.48], [3.64, 9.46, 8.2]], "Y": [[10.21, 9.6, 7.08], [7.88, 0.24, 9.46], [9.73, 7.55, 3.57], [1.59, 1.55, 3.97], [7.66, 9.85, 1.54], [5.83, 8.91, 8.53], [7.87, 5.52, 1.3], [5.58, 2.23, 8.03], [2.49, 6.12, 3.12], [5.78, 5.77, 8.23], [9.8, 2.05, 6.79], [0.58, 9.73, 0.97], [10.48, 4.21, 3.88], [2.45, 0.46, 7.13], [6.87, 4.13, 5.38], [4.38, 8.13, 0.87], [0.35, 6.07, 0.26], [0.8, 5.96, 6.83], [3.57, 5.33, 10.67], [8.86, 4.44, 9.02], [9.95, 10.8, 4.0], [4.73, 2.09, 3.52], [10.32, 2.32, 0.97], [6.85, 10.8, 5.6], [4.19, 0.26, 10.44], [3.51, 8.14, 6.21], [8.02, 2.12, 3.07], [6.34, 7.61, 3.89]]}}, "density": {"method": "The volume that VASP's r²SCAN+rVV10 gave after the learned potential's quench.", "known_error": "It was 4% from the measured density (root mean square) in 45 oxide glasses and dense films.", "g_per_cm3": 5.63}, "thermal_conductivity": {"method": "Calculated by the harmonic theory of Allen and Feldman, in r²SCAN+rVV10 without spin, by our plane-wave PAW DFT code. That relaxed the cell's atoms again at its volume, to 0.003 eV/Å, and found its force constants by perturbation theory, at 500 eV and Γ. They were interpolated to 4×4×4 wavevectors, with the long-ranged forces of the Born charges. A mode's diffusivity sums its couplings to the others by the heat flux, and we gave that sum's delta function a Gaussian's standard deviation of 1.1 meV, which is four spacings of the lower half of the modes. The modes have Bose–Einstein statistics, and the structure is frozen at every temperature. Anharmonicity, the long free paths of sound waves, any electrons' heat and a film's interfaces are left out.", "known_error": "It usually reads low, and it failed its check on films. For about 55 bulk oxide glasses at room temperature, it gave a median 0.8 of the measured value, and 0.65 to 1.1 for eight in ten. About a quarter of those were measured as diffusivities, which we multiplied by our own heat capacities. For 19 oxide and nitride films the median was 0.8 too, but that range was 0.5 to 1.6, and it predicted the changes between one laboratory's films no better than assuming none. In–Zn and In–Ga–Zn oxides read 0.45 to 0.75, and no oxide of Hf or Zr could be checked. Other temperatures are nearly unchecked, and the cold values can be much lower still, as Si₃N₄'s was at 100 K.", "cautions": ["Some of these results are doubtful; see the notes after them."], "at_300_k_w_per_m_k": 0.913, "along_x_y_and_z_at_300_k_w_per_m_k": [0.92, 0.922, 0.897], "by_temperature_w_per_m_k": {"100 K": 0.477, "150 K": 0.656, "200 K": 0.777, "250 K": 0.858, "300 K": 0.913, "400 K": 0.978, "500 K": 1.01, "600 K": 1.03}, "notes_on_the_results": {"cautions": ["In this cell, some interpolated modes away from Γ are imaginary, and are left out."]}}, "dielectric_response": {"method": "Perturbation theory in r²SCAN+rVV10 by our DFT code, on a shifted 2×2×2 mesh, with the ions' part from the harmonic modes at Γ. One soft mode can dominate that part in a cell.", "known_error": "These weren't themselves checked against measurements. In 356 oxide cells both constants were a median 2% above those of a method in VASP, whose static constant erred by about 25% against measured oxides. That one was 1.6 to 1.8 times too high for five of nine films with much La or Zr, and only 0.4 to 0.6 of the four highest measured constants, those of Nb₂O₅, SrTa₂O₆, LaLuO₃ and a bismuth borate.", "electronic_dielectric_constant": 3.91, "static_dielectric_constant": 19.0, "mean_born_charges_e": {"Al": 2.72, "Hf": 4.82, "O": -2.37, "Y": 3.72}}, "notes_on_the_results": {"remarks": ["1 of the 6 melts showed Bragg peaks at first, and ended amorphous only when cooled again, faster."]}, "run_times": ["r²SCAN+rVV10 relaxation, perturbation theory with a field and Allen–Feldman sums in our DFT code (100 atoms): 618 s on 16 vCPUs (AMD EPYC)."]}